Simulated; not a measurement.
{"formula": "Sr3(AsO4)2", "space_group": "P2_1/c", "property": "effective masses", "method": {"name": "r²SCAN without spin–orbit coupling or phonons, as the bare bands' conductivity masses, averaged over each edge's carriers at 300 K", "program": "The DFT code and BoltzTraP2 26.3.1", "known_error": "We have no test on bands as narrow as its holes', whose masses depend strongly on the functional, and whose real carriers often hop as small polarons, while in our tests the electrons' masses of 12 semiconductors were 8% off HSE06's."}, "notes": ["A carrier's mass is the harmonic mean over directions.", "The distance to the next band is the least at one k-point, among the states within 0.1 eV of the edge.", "Coordinates of k are in the reciprocal axes of the conventional cell.", "The remaining notes are on the crystal's structure and ground state.", "The gap in r²SCAN is typically 20 to 30% too narrow, by our tests."], "caution": "The crystal's structure or ground state is in some doubt; see the notes after the results.", "structure": {"cell": {"a": 5.924, "b": 10.481, "c": 9.447, "beta": 128.99}, "sites": [["Sr", "2a", 0, 0, 0], ["Sr", "4e", 0.161, 0.141, 0.6776], ["As", "4e", 0.3178, 0.6918, 0.3196], ["O", "4e", 0.0825, 0.5918, 0.1457], ["O", "4e", 0.2057, 0.6548, 0.7689], ["O", "4e", 0.3323, 0.6494, 0.499], ["O", "4e", 0.3537, 0.1737, 0.1264]], "relaxed_in": "r²SCAN", "starting_structure": "a calculated one from the Alexandria database"}, "values": {"electron_mass_mₑ": 0.49, "electron_masses_by_direction_mₑ": {"along b": 0.47, "at 14° from c": 0.49, "at 14° from the normal to the bc plane": 0.5}, "electron_density_of_states_mass_mₑ": 0.48, "effective_density_of_conduction_states_at_300_K_per_cm3": 8.4e+18, "conduction_bottom_at": "Γ", "distance_to_the_next_conduction_band_eV": 1.33, "hole_mass_mₑ": 28, "hole_masses_by_direction_mₑ": {"at 5° from the normal to the ab plane": 23, "along b": 24, "at 5° from a": 42}, "hole_density_of_states_mass_mₑ": 28, "effective_density_of_valence_states_at_300_K_per_cm3": 3.6e+21, "valence_top_at": "near k = (0.21, 0, −0.04)", "distance_to_the_next_valence_band_eV": 0.0}, "ground_state": {"method": "r²SCAN", "program": "dft", "energy_above_hull_meV_per_atom": 73, "magnetic_order": "none"}, "notes_on_the_results": {"notes": ["The remaining notes are on the crystal's structure and ground state.", "The crystal's relaxation moved far from the starting structure.", "The crystal lies 73 meV per atom above another structure of this formula, one from the Materials Project in space group R-3m."]}, "run_times": {"this_property": ["r²SCAN single point with band energies, 5 runs (26 atoms, 24 k-points): from 15 s (bands at 42 k-points) to 50 s (bands at 320 k-points) on 16 vCPUs (AMD EPYC), summing to 2.6 min.", "r²SCAN single point with band energies, 2 runs (26 atoms, 24 k-points): 18 s (bands at 1 k-point) and 19 s (bands at 5 k-points) on 4 vCPUs (AMD EPYC).", "BoltzTraP2, band interpolation and Boltzmann transport (26 atoms, 14 bands, 456 irreducible k-points): 17 s on 4 vCPUs (AMD EPYC).", "Together these used 45 vCPU-minutes."]}}